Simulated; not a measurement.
{"step": "SiCl4* → SiCl3* + Cl*", "covered_by": "Cl*, 8 in the cell, or 5.1 a nm²", "face": "PtSi(011)", "about": "Part of a network of reactions for the thermal atomic layer deposition of PtSi on itself. The slab was cut from the crystal at rev-vdW-DF2's lattice (a = 5.657, b = 3.626, c = 5.967 Å), and is 8.2 Å thick, with its lowest 50% of atoms held and Si outermost. In rev-vdW-DF2 it had the lowest surface energy of 37 endings of 9 low-index faces that aren't polar, each in its smallest cell, at chemical potentials midway between those of the film's equilibria with its two neighbouring solids. In rev-vdW-DF2's tests of this slab with Cl, CO and an adatom, a finer k-mesh than the energies' moved an energy of adsorption by up to 0.02 eV (1.4%), and more held layers by 0.11 eV (9.7%), where the percentages are of those energies' mean size.", "method": "Plane-wave PAW DFT in our DFT code. rev-vdW-DF2 made the structures and vibrations, from starts that learned potentials proposed, and r²SCAN+rVV10, optB88-vdW and RPBE are single points on those structures. optB88-vdW is close kin to rev-vdW-DF2, so their agreement shows little. RPBE has no dispersion, so it binds large fragments too weakly, to the slab and to each other. A star marks what is adsorbed. Energies are electronic, with no zero-point energy unless they say so. PET-MAD ran with D3 dispersion. The slab is Pt48Si48, with its lowest 48 atoms held, in a cell of 1.58 nm² by 27.5 Å, with a dipole correction. Its k-mesh is 2×2 shifted for structures and 2×2 shifted for energies, which are extrapolated from a Gaussian smearing of 0.2 eV. Each energy had a search for lower electronic states. rev-vdW-DF2's also tested for a magnet, and the other methods have spin only where it found one. In a bond or a structure the slab's atoms are marked (s) and the layer's (l), and z is from the slab's highest atom under the layer alone. Atoms count as bonded within 1.22 times the sum of their covalent radii plus 0.1 Å, and hollows of different stacking aren't told apart. Wavenumbers are with the slab held still, so by the reduced mass the stretch of a bond to one of its atoms is too low, by up to about half where that atom is much the lighter. The layer is held still too, so the stretch of a heavy atom's bond to one of its light atoms can be several times too low. The layer's copies are spectators, and whatever the equation names is added to them. Every structure has that same count, which stay whole on the slab but are arranged anew, and its energy is taken against the layer alone, as its own search arranged it, which needn't be the lowest way. What is added can squeeze the spectators into the rest of a small cell, which can cost more than on a wide face at this coverage. Only a metal atom that is added, bare or in a complex, may bond to spectators, and not if one of its ligands is their like. Any other bond to one counts as another species, and so as another step. Whether such a layer would form, or last at a process's temperature, isn't tested here. Each reactant and product is at its lowest found, in a cell of its own with the whole layer. But SiCl4* was sought by landing the free molecule, so a lower form may lie behind a barrier. A path may pass through such a form, and the values still count from the given one.", "the_layer_alone_in_rev-vdW-DF2": {"copies_by_their_bonds": {"Cl to 1 Si": 8}}, "search": "The learned potential PET-MAD began 18 scans and 40 guesses with the bonds half made, tried tops in 80 further arrangements of the spectators, and refined the lowest. DFT tried 3 of its lowest paths, and a lower one may exist. Moves between sites, of the spectators too, are taken to be faster than the step.", "known_errors": ["Against 15 barriers of small molecules on Ru, Rh, Ir and NiAl, derived from measurements (three are those of functionals that match molecular beams, one of them RPBE), the mean absolute error was 0.41 eV (46% of the mean size) in rev-vdW-DF2, 0.50 (55%) in r²SCAN+rVV10, 0.35 (39%) in optB88-vdW and 0.16 (18%) in RPBE. On average rev-vdW-DF2 put the 7 from the gas 0.56 eV (77%) too low, the 5 splittings on the surface 0.29 eV (31%) too low and the 3 recombinations 0.28 eV (22%) too high. In rev-vdW-DF2, 29 differences between them of over 0.2 eV (0.87 on average) were 58% off, and 86% had the right sign. So rev-vdW-DF2 missed our pass mark (0.2 eV and 25%, with differences under 50% off and 85% right in sign). RPBE met it. Trends between faces are barely tested. No measured case had a halogen, a precursor or a large ligand, or was on Mo or a silicide.", "That check is of clean faces. Among spectators only two values were checked, water's binding among O on Ru and CO's barrier to burning among O on Rh (with 0.44 of a layer, against the measured 0.5), and the mean absolute error was 0.18 eV (20% of the mean size) in rev-vdW-DF2, 0.33 (37%) in r²SCAN+rVV10, 0.18 (21%) in optB88-vdW and 0.27 (30%) in RPBE. These are too few for a pass.", "A lower arrangement may exist. A fragment that is no step's reactant has seldom had such a start.", "Of 161 random states and tops on covered faces, a search twice as long from another seed found one lower by over 0.1 eV for 29 (18%), by 1.12 eV at most, and only a higher one for 25. It found one for 1 of the 2 that had none.", "In 14 random cases with no spin in the narrower cells, VASP's r²SCAN+rVV10 gave the saddles' heights over their two ends within 0.008 eV of this program's on average (1.0% of their mean size), and 0.04 eV at worst."], "outcome": "The top is a saddle that was converged on DFT's forces, with a negative curvature along its mode. DFT relaxations from its two sides gave the structures before and after it. Those could stop at 0.05 eV/Å, so either may be a shelf and no true minimum.", "top_above_the_reactants_eV": {"covered": {"rev-vdW-DF2": 1.91, "r²SCAN+rVV10": 2.1, "optB88-vdW": 1.84, "RPBE": 3.13, "range": "1.29 eV, 57% of their mean size (0.26 eV without RPBE)"}, "clean": {"rev-vdW-DF2": 0.52, "r²SCAN+rVV10": 0.56, "optB88-vdW": 0.54, "RPBE": 0.79}}, "top_above_the_free_molecule_eV": {"covered": {"rev-vdW-DF2": 1.65, "r²SCAN+rVV10": 1.81, "optB88-vdW": 1.46, "RPBE": 3.27, "range": "1.81 eV, 88% of their mean size (0.35 eV without RPBE)", "signs": "agree"}, "clean": {"rev-vdW-DF2": 0.13, "r²SCAN+rVV10": 0.12, "optB88-vdW": 0.04, "RPBE": 1.03}}, "top_above_the_products_eV": {"covered": {"rev-vdW-DF2": 0.7, "r²SCAN+rVV10": 0.77, "optB88-vdW": 0.77, "RPBE": 0.64, "range": "0.13 eV, 18% of their mean size (0.07 eV without RPBE)"}, "clean": {"rev-vdW-DF2": 2.01, "r²SCAN+rVV10": 2.28, "optB88-vdW": 1.99, "RPBE": 2.14}}, "reaction_energy_eV": {"covered": {"rev-vdW-DF2": 1.21, "r²SCAN+rVV10": 1.33, "optB88-vdW": 1.07, "RPBE": 2.49, "range": "1.42 eV, 93% of their mean size (0.26 eV without RPBE)", "signs": "agree"}, "clean": {"rev-vdW-DF2": -1.49, "r²SCAN+rVV10": -1.73, "optB88-vdW": -1.45, "RPBE": -1.35}}, "rise_of_the_top_from_the_clean_face_eV": {"rev-vdW-DF2": 1.52, "r²SCAN+rVV10": 1.69, "optB88-vdW": 1.42, "RPBE": 2.24, "range": "0.82 eV, 48% of their mean size (0.27 eV without RPBE)", "signs": "agree"}, "rates": {"about": "By transition-state theory, at kT/h over the highest in free energy of the top and the two sides, with no tunnelling, diffusion or count of equivalent paths. Where two fragments meet, a constant is per site, and is to be multiplied by both coverages. The adsorbate's atoms vibrate harmonically on a rigid slab, with imaginary modes and those under 50 cm⁻¹ raised to that, which understates the entropy of what is loosely bound. They leave out the layer's own vibrations and the entropy of its arrangements.", "°C": [200, 300, 400], "forward": {"rev-vdW-DF2_zero_point_change_to_the_top_eV": -0.03, "rev-vdW-DF2_prefactor_over_the_top_at_300_°C_per_s": "8.4e+11", "log10_rate_constant_per_s": {"rev-vdW-DF2": [-8.2, -4.7, -2.2], "r²SCAN+rVV10": [-10.2, -6.3, -3.6], "optB88-vdW": [-7.4, -4.0, -1.6], "RPBE": [-21.1, -15.4, -11.3], "range": [13.7, 11.4, 9.7], "range_without_RPBE": [2.8, 2.3, 2.0]}}, "backward": {"rev-vdW-DF2_zero_point_change_to_the_top_eV": -0.01, "rev-vdW-DF2_prefactor_over_the_top_at_300_°C_per_s": "1.8e+12", "log10_rate_constant_per_s": {"rev-vdW-DF2": [4.9, 6.2, 7.1], "r²SCAN+rVV10": [4.2, 5.6, 6.6], "optB88-vdW": [4.2, 5.6, 6.6], "RPBE": [5.6, 6.7, 7.6], "range": [1.4, 1.1, 1.0], "range_without_RPBE": [0.7, 0.6, 0.5]}}, "from_the_gas": {"about": "Of an ideal gas that is trapped at every collision, and then either leaves or takes this step, on 15 sites a nm². It assumes a free way to where the path begins, which may be a ready hole in the layer, so the real chance may be orders of magnitude lower.", "collisions_per_site_and_s_at_10_Pa": [6200.0, 5600.0, 5200.0], "log10_chance_per_collision_if_the_way_in_is_free": {"rev-vdW-DF2": [-21.7, -18.5, -16.2], "r²SCAN+rVV10": [-23.4, -19.9, -17.4], "optB88-vdW": [-19.7, -16.8, -14.7], "RPBE": [-39.0, -32.7, -28.3], "range": [19.3, 15.9, 13.6], "range_without_RPBE": [3.7, 3.1, 2.7]}}}, "in_rev-vdW-DF2": {"apart": {"SiCl4*": "it lies clear of the slab", "Cl*": "Cl to 1 Si", "SiCl3*": "Si to 1 Si"}, "along_the_path": {"before": {"eV_against_the_top_on_the_structures_mesh": -0.68, "parting_Si2–Cl3_Å": 2.04, "bonded": "it lies clear of the slab"}, "top": {"eV_against_the_top_on_the_structures_mesh": 0.0, "parting_Si2–Cl3_Å": 2.17, "bonded": "Si to 1 Si"}, "after": {"eV_against_the_top_on_the_structures_mesh": -0.17, "parting_Si2–Cl3_Å": 3.26, "bonded": "Si to 1 Si; Cl to 1 Pt"}}, "at_the_top": {"bonds_to_the_slab_Å": {"Si2–Si(s)": [2.59]}, "own_bonds_Å": {"Cl1–Si2": 2.08, "Si2–Cl3": 2.17, "Si2–Cl4": 2.11, "Si2–Cl5": 2.1}, "bader_charge_e": -0.24, "bader_charges_e": {"Cl1": -0.71, "Si2": 2.51, "Cl3": -0.64, "Cl4": -0.69, "Cl5": -0.71}, "work_function_eV": {"the_layer_alone": 5.5, "with_it": 5.92}, "wavenumbers_cm-1": "51i 30 41 59 74 89 129 141 192 210 221 309 449 467 517", "to_the_nearest_spectators_Å": ["Cl3–Cl(l) 3.35", "Cl3–Cl(l) 3.47", "Cl1–Cl(l) 3.49"], "structure_Å": "Cl1 0.00 0.00 2.53; Si2 -1.85 -0.94 2.66; Cl3 -1.79 -3.01 2.00; Cl4 -3.57 0.27 2.81; Cl5 -1.80 -1.50 4.68; Si(s) -2.23 -0.46 0.14; Cl(l) -0.24 -5.98 2.01; Cl(l) -5.25 -2.79 1.95; Cl(l) 3.46 0.08 2.02"}}, "notes": ["In RPBE the reactant lies above the free molecule at this structure, so barriers and rates from that state mean little there."], "doubts": ["Some of these results are doubtful; see the notes after them."], "notes_on_the_results": {"doubts": ["Cl*, with the layer, moves an atom of the slab by about 0.77 Å, so it doesn't simply lie on the face as that was cut.", "SiCl3*, with the layer, moves an atom of the slab by about 0.76 Å, so it doesn't simply lie on the face as that was cut."]}, "run_times": ["a search for a fragment's layers with the learned potential PET-MAD (120 atoms): 2,849 s on 16 vCPUs (AMD EPYC).", "anneals by molecular dynamics, and relaxations with a learned potential, and not DFT (104 atoms): 83 s on one shared H100.", "relaxations with a learned potential, and not DFT (104 atoms): 1 s on one shared H100.", "rev-vdW-DF2 relaxation of a slab in our DFT code, 2 runs (104 atoms): 100 to 173 s each on 16 vCPUs (AMD EPYC, Intel Xeon).", "rev-vdW-DF2 single point on a slab in our DFT code, with a search for lower electronic states, 4 runs (104 to 109 atoms): 60 to 833 s each on 16 vCPUs (AMD EPYC, Intel Xeon).", "a search for a fragment's poses with the learned potential PET-MAD (101 atoms): 627 s on 16 vCPUs (Intel Xeon).", "a search for a step's saddles with the learned potential PET-MAD, 2 runs (101 to 109 atoms): 2,055 to 2,577 s each on 16 vCPUs (AMD EPYC, Intel Xeon).", "a search for a fragment's poses among spectators with the learned potential PET-MAD (109 atoms): 385 s on 16 vCPUs (AMD EPYC).", "rev-vdW-DF2 search for a saddle and its ends in our DFT code, with the learned potential PET-MAD choosing the steps (109 atoms): 773 s on 16 vCPUs (AMD EPYC).", "r²SCAN+rVV10 single point on a slab in our DFT code, with a search for lower electronic states, 2 runs (104 to 109 atoms): 184 to 504 s each on 16 vCPUs (AMD EPYC, Intel Xeon).", "optB88-vdW single point on a slab in our DFT code, with a search for lower electronic states, 2 runs (104 to 109 atoms): 36 to 70 s each on 16 vCPUs (AMD EPYC, Intel Xeon).", "RPBE single point on a slab in our DFT code, with a search for lower electronic states, 2 runs (104 to 109 atoms): 43 to 75 s each on 16 vCPUs (AMD EPYC, Intel Xeon).", "rev-vdW-DF2 force constants of an adsorbate by finite differences in our DFT code (109 atoms): 1,141 s on 16 vCPUs (Intel Xeon)."]}